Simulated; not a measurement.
{"material": "Hf₂Ga₃ on 3C-SiC(110)", "family": "contacts to silicon carbide", "design": {"semiconductor": "3C-SiC", "face": "(110)", "contact": "Hf2Ga3"}, "name": "Hf₂Ga₃ on 3C-SiC(110)", "semiconductor": "3C-SiC", "semiconductor_face": "(110)", "contact": "Hf2Ga3", "contact_structure": "relaxed from COD 1522706", "contact_space_group": "Fdd2", "spin": "none, so any magnetic order is left out", "terminating_element": null, "segregated_element": null, "method": "Periodic cells of alternating semiconductor and contact, each with two interfaces and its own orientation of the contact, which takes the strain. The learned potential PET-MAD chose each cell's endings and arrangement. Our DFT code then relaxed all but the semiconductor's middle in r²SCAN (PAW, 480 eV). A barrier joins r²SCAN's Fermi level to the bulk's HSE06 band edges through the electrostatic potential in that middle, with spin–orbit coupling in the valence edge. It and the interface energy are means of the cell's two interfaces. The interface energy is against the bulk semiconductor and the strained contact, whose strain energy is the learned potential's, at the chemical potentials given, which are in the middle of any range that is left free, and against the pure element for any added atoms. That with no reservoir has each cell at the potentials that favour it least, of those that the two crystals allow. A relaxation has settled once its forces are under 0.12 eV/Å and the next step promises under 0.03 eV, or once they are under 0.35 eV/Å and two steps have gained under 0.03 eV.", "check_against_measurements": {"summary": "This method failed its comparison with measurements on such contacts. Against 8 published barriers of cleanly laid or reacted contacts on bare 6H-SiC, it was 0.39 eV off (root mean square), and 0.18 eV too high on average. Seven more, on oxygen-covered 3C-SiC, were 0.71 eV too low. Over all 15, the difference between two contacts was 0.51 eV off, which is worse than the 0.41 eV of predicting none, and had the right sign in only 12 of 23 pairs that differ by 0.2 eV or more. Most compounds, and interface energies, are unchecked. The calculated gaps are 0.11 to 0.14 eV under the measured ones in Hara's thesis (Kyoto University). So these values are this method's, and aren't known to be a real contact's.", "properties": {}}, "notes": ["every interface is clean and at 0 K; the search lets the outer 3 to 4 Å of each crystal mix, which for a reactive metal can take up most or all of the contact, as that may be only 11 Å thick", "the search is short and can miss the lowest arrangement, and the barriers have no image lowering or band bending", "the k-mesh is shifted to leave out the zone's centre, so states at a band's very edge aren't sampled; a negative barrier means that the Fermi level lies in the band, and its size is rough", "VASP supplied the band edges' small steps from the k-mesh to the true extrema, and the spin–orbit shift"], "electron_barrier_eV": 0.48, "hole_barrier_eV": 1.74, "hse06_band_gap_eV": 2.22, "interface_energy_J_per_m2": 2.07, "interface_energy_with_no_reservoir_J_per_m2": 2.43, "values_are": "means over the cells", "cells_without_a_result": 0, "barrier_standard_error_eV": 0.19, "barrier_standard_error_is": "from the 0.27 eV by which such a contact's cells usually scatter", "chemical_potentials_against_the_elements_eV": {"Si": -0.36, "C": -0.36, "Hf": -0.7, "Ga": -0.47}, "cells": [{"contact_face": "(131)", "contact_strains_percent": [3.7, -2.7], "area_angstrom2": 53.6, "formula": "C51Ga19Hf16Si51", "electron_barrier_eV": 0.29, "hole_barrier_eV": 1.93, "interface_energy_J_per_m2": 2.07, "k_mesh": [6, 4, 1], "largest_force_eV_per_angstrom": 0.053, "relaxation_settled": true, "thickest_mixed_layer_angstrom": 0.0, "contact_atoms": 35, "contact_atoms_over_3.6_angstrom_from_the_semiconductors": 21, "structure_from_the_learned_potential": {"lattice_angstrom": [[3.079, 4.354, 0.0], [-9.236, 4.354, 0.0], [0.674, -2.567, 31.689]], "species": ["Hf", "Ga", "Ga", "Ga", "Ga", "Hf", "Ga", "Ga", "Hf", "Hf", "Hf", "C", "C", "C", "Si", "Si", "Si", "C", "Si", "C", "Si", "C", "Si", "C", "Si", "Si", "C", "C", "C", "Si", "C", "Si", "Si", "Si", "C", "Si", "C", "Si", "C", "Si", "C", "Si", "C", "Si", "C", "Si", "C", "Si", "C", "Si", "C", "Si", "C", "Si", "C", "Si", "C", "Si", "C", "Si", "C", "Si", "C", "Si", "C", "Si", "C", "Si", "C", "Si", "C", "Si", "C", "Si", "C", "Si", "C", "Si", "C", "Si", "C", "Si", "C", "Si", "C", "Si", "C", "Si", "C", "Si", "C", "Si", "C", "Si", "C", "Si", "C", "C", "Si", "Si", "C", "C", "Si", "Si", "C", "Si", "C", "Si", "C", "Si", "C", "Si", "C", "Hf", "Ga", "Hf", "Hf", "Hf", "Ga", "Ga", "Ga", "Ga", "Hf", "Ga", "Ga", "Hf", "Hf", "Hf", "Ga", "Ga", "Ga", "Ga", "Hf", "Ga", "Ga", "Hf", "Hf"], "cartesian_positions_angstrom": [[-2.304, 6.339, -14.251], [0.258, 4.886, -13.798], [-6.684, 4.463, -13.184], [-5.024, 6.584, -13.19], [-4.109, 4.139, -13.207], [-0.304, 0.313, -12.448], [-1.876, 4.653, -12.171], [0.246, 2.992, -12.013], [-2.912, 2.154, -11.578], [-6.496, 6.177, -10.832], [-6.07, 2.835, -10.818], [-4.503, 5.642, -10.098], [-1.492, 1.122, -10.075], [-1.448, 5.556, -9.982], [-3.091, 4.439, -9.991], [0.074, 4.344, -9.942], [-9.028, 4.587, -9.891], [-6.157, 7.581, -8.527], [-1.536, 2.192, -8.509], [-6.147, 3.229, -8.517], [-4.589, 6.519, -8.449], [-3.046, 3.313, -8.448], [1.457, 2.152, -8.435], [-0.022, 3.28, -8.425], [-4.578, 2.228, -8.408], [-6.154, 4.327, -6.998], [-1.538, 1.097, -6.958], [-7.706, 5.41, -6.932], [-4.625, 5.426, -6.929], [3.054, 4.33, -6.939], [-1.524, 5.462, -6.899], [-3.061, 4.381, -6.903], [-0.001, 4.376, -6.898], [-4.62, 6.527, -5.39], [-6.162, 3.272, -5.408], [-1.54, 6.548, -5.37], [-3.07, 3.271, -5.387], [-7.698, 6.516, -5.386], [-6.166, 7.61, -5.4], [-1.535, 2.178, -5.391], [0.006, 3.261, -5.387], [-6.157, 4.354, -3.848], [-4.618, 5.442, -3.848], [-3.079, 4.354, -3.848], [-1.539, 5.442, -3.848], [-9.236, 4.354, -3.848], [-7.696, 5.442, -3.848], [0.0, 4.354, -3.848], [-1.539, 1.088, -3.848], [-4.618, 6.531, -2.309], [-6.157, 3.265, -2.309], [-4.618, 2.177, -2.309], [-3.079, 3.265, -2.309], [-7.696, 6.531, -2.309], [-6.157, 7.619, -2.309], [-1.539, 2.177, -2.309], [0.0, 3.265, -2.309], [-6.157, 4.354, -0.77], [-4.618, 5.442, -0.77], [-3.079, 4.354, -0.77], [-1.539, 5.442, -0.77], [-6.157, 8.708, -0.77], [-7.696, 5.442, -0.77], [0.0, 4.354, -0.77], [-1.539, 1.088, -0.77], [-4.618, 6.531, 0.77], [-6.157, 3.265, 0.77], [-4.618, 2.177, 0.77], [-3.079, 3.265, 0.77], [-7.696, 6.531, 0.77], [-6.157, 7.619, 0.77], [-1.539, 2.177, 0.77], [0.0, 3.265, 0.77], [-6.157, 4.354, 2.309], [-4.618, 5.442, 2.309], [-3.079, 4.354, 2.309], [-1.539, 5.442, 2.309], [-9.236, 4.354, 2.309], [-7.696, 5.442, 2.309], [0.0, 4.354, 2.309], [-1.539, 1.088, 2.309], [-4.618, 6.531, 3.848], [-6.157, 3.265, 3.848], [-4.618, 2.177, 3.848], [-3.079, 3.265, 3.848], [-7.696, 6.531, 3.848], [-6.157, 7.619, 3.848], [-1.539, 2.177, 3.848], [0.0, 3.265, 3.848], [-6.156, 4.348, 5.378], [-4.611, 5.429, 5.399], [-3.072, 4.345, 5.41], [-1.54, 5.447, 5.41], [-9.245, 4.361, 5.356], [-7.699, 5.428, 5.367], [0.001, 4.364, 5.395], [-1.542, 1.107, 5.406], [-6.169, 7.574, 6.856], [1.526, 2.162, 6.885], [-4.607, 6.527, 6.918], [-6.144, 3.261, 6.928], [0.008, 3.268, 6.947], [-1.54, 2.199, 6.974], [-1.54, 6.512, 6.983], [-3.092, 3.262, 6.997], [-0.054, 0.071, 8.265], [-7.725, 5.41, 8.383], [-6.113, 4.473, 8.386], [-1.521, 1.132, 8.472], [0.045, 4.41, 8.466], [-1.539, 5.427, 8.507], [-3.087, 4.395, 8.516], [-4.604, 5.499, 8.54], [-4.647, 7.384, 9.791], [0.958, 2.248, 9.959], [1.813, 4.779, 10.617], [-1.521, 5.521, 10.696], [-4.953, 4.391, 10.871], [-2.51, 3.01, 11.124], [-6.401, 6.792, 11.852], [-7.869, 4.656, 11.984], [-3.719, 6.514, 12.188], [-0.013, 2.656, 12.668], [0.429, 5.4, 12.91], [-4.567, 2.808, 13.208], [-2.502, 4.554, 13.816], [-5.893, 5.174, 14.063], [2.754, 4.063, 14.188], [-3.896, 7.097, 14.72], [-1.625, 2.186, 15.053], [0.019, 4.282, 15.177], [1.032, 1.848, 15.316], [-4.379, 2.358, 15.983], [-3.885, 5.072, 16.213], [-5.944, 6.78, 16.455], [-6.98, 4.228, 17.174], [-1.108, 0.444, 17.211]]}, "structure_relaxed_in_r2scan": {"lattice_angstrom": [[3.079, 4.354, 0.0], [-9.236, 4.354, 0.0], [0.662, -2.482, 31.712]], "species": ["Hf", "Ga", "Ga", "Ga", "Ga", "Hf", "Ga", "Ga", "Hf", "Hf", "Hf", "C", "C", "C", "Si", "Si", "Si", "C", "Si", "C", "Si", "C", "Si", "C", "Si", "Si", "C", "C", "C", "Si", "C", "Si", "Si", "Si", "C", "Si", "C", "Si", "C", "Si", "C", "Si", "C", "Si", "C", "Si", "C", "Si", "C", "Si", "C", "Si", "C", "Si", "C", "Si", "C", "Si", "C", "Si", "C", "Si", "C", "Si", "C", "Si", "C", "Si", "C", "Si", "C", "Si", "C", "Si", "C", "Si", "C", "Si", "C", "Si", "C", "Si", "C", "Si", "C", "Si", "C", "Si", "C", "Si", "C", "Si", "C", "Si", "C", "Si", "C", "C", "Si", "Si", "C", "C", "Si", "Si", "C", "Si", "C", "Si", "C", "Si", "C", "Si", "C", "Hf", "Ga", "Hf", "Hf", "Hf", "Ga", "Ga", "Ga", "Ga", "Hf", "Ga", "Ga", "Hf", "Hf", "Hf", "Ga", "Ga", "Ga", "Ga", "Hf", "Ga", "Ga", "Hf", "Hf"], "cartesian_positions_angstrom": [[-2.331, 6.33, -14.271], [0.251, 4.89, -13.839], [-6.688, 4.462, -13.168], [-5.044, 6.587, -13.19], [-4.119, 4.107, -13.222], [-0.288, 0.338, -12.469], [-1.865, 4.664, -12.206], [0.274, 3.022, -12.052], [-2.874, 2.137, -11.598], [-6.505, 6.118, -10.813], [-6.03, 2.813, -10.851], [-4.508, 5.613, -10.113], [-1.506, 1.098, -10.04], [-1.453, 5.536, -9.986], [-3.106, 4.386, -10.007], [0.071, 4.318, -9.958], [-9.053, 4.534, -9.928], [-6.141, 7.6, -8.514], [-1.537, 2.189, -8.506], [-6.149, 3.243, -8.524], [-4.581, 6.512, -8.472], [-3.057, 3.301, -8.434], [1.474, 2.164, -8.429], [-0.021, 3.275, -8.421], [-4.591, 2.219, -8.416], [-6.152, 4.333, -6.999], [-1.539, 1.092, -6.946], [-7.701, 5.42, -6.921], [-4.624, 5.431, -6.932], [3.063, 4.341, -6.935], [-1.527, 5.458, -6.898], [-3.066, 4.378, -6.905], [-0.003, 4.372, -6.902], [-4.617, 6.527, -5.396], [-6.162, 3.273, -5.406], [-1.542, 6.547, -5.375], [-3.073, 3.27, -5.381], [-7.697, 6.522, -5.384], [-6.162, 7.613, -5.396], [-1.537, 2.179, -5.392], [0.004, 3.262, -5.384], [-6.157, 4.354, -3.848], [-4.618, 5.442, -3.848], [-3.079, 4.354, -3.848], [-1.539, 5.442, -3.848], [-9.236, 4.354, -3.848], [-7.696, 5.442, -3.848], [0.0, 4.354, -3.848], [-1.539, 1.088, -3.848], [-4.618, 6.531, -2.309], [-6.157, 3.265, -2.309], [-4.618, 2.177, -2.309], [-3.079, 3.265, -2.309], [-7.696, 6.531, -2.309], [-6.157, 7.619, -2.309], [-1.539, 2.177, -2.309], [0.0, 3.265, -2.309], [-6.157, 4.354, -0.77], [-4.618, 5.442, -0.77], [-3.079, 4.354, -0.77], [-1.539, 5.442, -0.77], [-6.157, 8.708, -0.77], [-7.696, 5.442, -0.77], [0.0, 4.354, -0.77], [-1.539, 1.088, -0.77], [-4.618, 6.531, 0.77], [-6.157, 3.265, 0.77], [-4.618, 2.177, 0.77], [-3.079, 3.265, 0.77], [-7.696, 6.531, 0.77], [-6.157, 7.619, 0.77], [-1.539, 2.177, 0.77], [0.0, 3.265, 0.77], [-6.157, 4.354, 2.309], [-4.618, 5.442, 2.309], [-3.079, 4.354, 2.309], [-1.539, 5.442, 2.309], [-9.236, 4.354, 2.309], [-7.696, 5.442, 2.309], [0.0, 4.354, 2.309], [-1.539, 1.088, 2.309], [-4.618, 6.531, 3.848], [-6.157, 3.265, 3.848], [-4.618, 2.177, 3.848], [-3.079, 3.265, 3.848], [-7.696, 6.531, 3.848], [-6.157, 7.619, 3.848], [-1.539, 2.177, 3.848], [0.0, 3.265, 3.848], [-6.158, 4.35, 5.374], [-4.613, 5.431, 5.393], [-3.071, 4.348, 5.41], [-1.538, 5.448, 5.409], [-9.25, 4.361, 5.356], [-7.702, 5.426, 5.365], [0.004, 4.364, 5.401], [-1.542, 1.111, 5.403], [-6.172, 7.571, 6.852], [1.519, 2.156, 6.891], [-4.61, 6.53, 6.909], [-6.147, 3.26, 6.919], [0.011, 3.269, 6.944], [-1.541, 2.208, 6.977], [-1.53, 6.511, 6.987], [-3.095, 3.273, 6.989], [-0.089, 0.078, 8.26], [-7.729, 5.39, 8.389], [-6.103, 4.472, 8.372], [-1.531, 1.145, 8.459], [0.056, 4.412, 8.48], [-1.531, 5.425, 8.506], [-3.081, 4.408, 8.517], [-4.604, 5.512, 8.538], [-4.658, 7.417, 9.743], [0.994, 2.203, 10.003], [1.81, 4.768, 10.638], [-1.479, 5.481, 10.704], [-4.942, 4.396, 10.841], [-2.504, 3.017, 11.281], [-6.362, 6.789, 11.849], [-7.815, 4.61, 12.001], [-3.687, 6.488, 12.144], [0.022, 2.621, 12.696], [0.418, 5.334, 12.926], [-4.552, 2.816, 13.193], [-2.517, 4.583, 13.868], [-5.87, 5.223, 14.071], [2.737, 4.082, 14.174], [-3.902, 7.161, 14.694], [-1.632, 2.217, 15.065], [0.018, 4.304, 15.214], [1.028, 1.857, 15.315], [-4.394, 2.441, 15.989], [-3.918, 5.159, 16.239], [-5.956, 6.86, 16.458], [-6.966, 4.301, 17.166], [-1.099, 0.514, 17.259]]}}, {"contact_face": "(131)", "contact_strains_percent": [3.7, -2.7], "area_angstrom2": 53.6, "formula": "C48Ga24Hf19Si49", "electron_barrier_eV": 0.67, "hole_barrier_eV": 1.56, "interface_energy_J_per_m2": 2.07, "rough_electron_barriers_at_the_semiconductors_upper_and_lower_faces_from_the_field_in_its_middle_eV": [0.84, 0.5], "k_mesh": [6, 4, 1], "largest_force_eV_per_angstrom": 0.069, "relaxation_settled": true, "thickest_mixed_layer_angstrom": 0.0, "contact_atoms": 43, "contact_atoms_over_3.6_angstrom_from_the_semiconductors": 27, "structure_from_the_learned_potential": {"lattice_angstrom": [[3.079, 4.354, 0.0], [-9.236, 4.354, 0.0], [1.325, -1.213, 33.374]], "species": ["Hf", "Ga", "Ga", "Ga", "Ga", "Hf", "Ga", "Ga", "Hf", "Hf", "Hf", "Si", "C", "Si", "C", "C", "Si", "Si", "Si", "C", "C", "C", "Si", "Si", "Si", "C", "Si", "C", "Si", "C", "Si", "C", "Si", "C", "Si", "C", "Si", "C", "Si", "C", "Si", "C", "Si", "C", "Si", "C", "Si", "C", "Si", "C", "Si", "C", "Si", "C", "Si", "C", "Si", "C", "Si", "C", "Si", "C", "Si", "C", "Si", "C", "Si", "C", "Si", "C", "Si", "C", "Si", "C", "Si", "C", "Si", "C", "Si", "C", "Si", "C", "Si", "C", "Si", "C", "Si", "C", "Si", "C", "Si", "C", "C", "Si", "Si", "C", "C", "Si", "C", "C", "Si", "C", "Si", "Si", "C", "Si", "Si", "C", "Hf", "Hf", "Hf", "Ga", "Ga", "Ga", "Ga", "Hf", "Ga", "Ga", "Hf", "Hf", "Hf", "Ga", "Ga", "Ga", "Ga", "Hf", "Ga", "Ga", "Hf", "Hf", "Hf", "Ga", "Ga", "Ga", "Ga", "Hf", "Ga", "Ga", "Hf", "Hf"], "cartesian_positions_angstrom": [[-4.494, 4.661, -13.019], [-7.024, 6.166, -12.335], [-3.153, 2.328, -12.126], [-1.792, 4.481, -11.922], [-2.671, 6.879, -11.782], [-0.282, 2.215, -10.799], [-4.915, 6.144, -10.835], [2.474, 3.871, -10.601], [-7.119, 4.392, -10.128], [-0.027, 5.111, -9.966], [-3.763, 3.873, -9.663], [-1.982, 6.086, -8.555], [-0.024, 3.317, -8.539], [1.529, 2.233, -8.515], [-6.115, 7.635, -8.508], [-6.083, 3.302, -8.46], [-4.573, 6.542, -8.438], [-1.671, 2.419, -8.369], [-0.006, 0.041, -6.995], [-7.686, 5.456, -6.958], [-1.569, 1.116, -6.949], [-4.597, 5.404, -6.928], [-0.01, 4.36, -6.944], [-6.147, 4.352, -6.928], [-3.024, 4.292, -6.897], [-1.548, 5.416, -6.845], [-4.616, 6.54, -5.385], [-6.16, 3.272, -5.387], [-1.55, 6.53, -5.371], [-3.083, 3.233, -5.364], [-7.689, 6.535, -5.4], [-6.157, 7.638, -5.427], [-1.535, 2.17, -5.379], [0.005, 3.26, -5.406], [-6.157, 4.354, -3.848], [-4.618, 5.442, -3.848], [-3.079, 4.354, -3.848], [-1.539, 5.442, -3.848], [-9.236, 4.354, -3.848], [-7.696, 5.442, -3.848], [0.0, 4.354, -3.848], [-1.539, 1.088, -3.848], [-4.618, 6.531, -2.309], [-6.157, 3.265, -2.309], [-4.618, 2.177, -2.309], [-3.079, 3.265, -2.309], [-7.696, 6.531, -2.309], [-6.157, 7.619, -2.309], [-1.539, 2.177, -2.309], [0.0, 3.265, -2.309], [-6.157, 4.354, -0.77], [-4.618, 5.442, -0.77], [-3.079, 4.354, -0.77], [-1.539, 5.442, -0.77], [-6.157, 8.708, -0.77], [-7.696, 5.442, -0.77], [0.0, 4.354, -0.77], [-1.539, 1.088, -0.77], [-4.618, 6.531, 0.77], [-6.157, 3.265, 0.77], [-4.618, 2.177, 0.77], [-3.079, 3.265, 0.77], [-7.696, 6.531, 0.77], [-6.157, 7.619, 0.77], [-1.539, 2.177, 0.77], [0.0, 3.265, 0.77], [-6.157, 4.354, 2.309], [-4.618, 5.442, 2.309], [-3.079, 4.354, 2.309], [-1.539, 5.442, 2.309], [-9.236, 4.354, 2.309], [-7.696, 5.442, 2.309], [0.0, 4.354, 2.309], [-1.539, 1.088, 2.309], [-4.618, 6.531, 3.848], [-6.157, 3.265, 3.848], [-4.618, 2.177, 3.848], [-3.079, 3.265, 3.848], [-7.696, 6.531, 3.848], [-6.157, 7.619, 3.848], [-1.539, 2.177, 3.848], [0.0, 3.265, 3.848], [-6.159, 4.357, 5.396], [-4.619, 5.445, 5.387], [-3.073, 4.368, 5.382], [-1.536, 5.462, 5.406], [-9.232, 4.334, 5.408], [-7.702, 5.437, 5.392], [-0.006, 4.358, 5.384], [-1.535, 1.066, 5.356], [-1.538, 2.157, 6.862], [-3.054, 3.275, 6.905], [-0.012, 3.263, 6.912], [-4.621, 6.51, 6.952], [1.519, 2.164, 6.95], [-6.164, 7.585, 6.967], [-6.164, 3.253, 6.962], [-4.598, 2.199, 6.981], [-1.552, 1.03, 8.392], [-4.595, 5.394, 8.447], [-6.196, 4.427, 8.442], [-7.758, 5.434, 8.465], [-2.979, 4.376, 8.459], [-0.078, 4.361, 8.484], [-1.514, 5.547, 8.562], [-6.167, 8.648, 8.558], [-1.561, 2.467, 9.575], [-6.121, 7.737, 10.214], [1.285, 2.224, 10.377], [-4.729, 5.972, 10.526], [-4.2, 2.455, 10.529], [-6.581, 3.934, 11.026], [0.222, 4.501, 11.602], [-2.379, 4.733, 11.831], [-1.356, 2.232, 11.883], [-6.169, 8.501, 12.348], [-6.703, 5.771, 12.782], [-4.595, 4.154, 12.914], [-3.633, 6.789, 13.538], [-3.362, 1.775, 13.829], [0.303, 2.898, 13.963], [-2.289, 4.238, 14.448], [-7.676, 4.75, 14.872], [-6.191, 7.01, 14.987], [-1.053, 0.727, 15.049], [-4.898, 4.618, 15.752], [-2.302, 6.261, 15.922], [-0.198, 4.488, 16.238], [-2.312, 2.716, 16.821], [1.111, 2.078, 17.064], [-4.53, 7.56, 17.238], [2.183, 4.527, 17.737], [-3.222, 5.095, 18.082], [-4.867, 2.988, 18.182], [-5.863, 5.408, 18.412], [-0.44, 4.955, 18.979], [-0.881, 2.263, 19.124], [-8.093, 4.854, 19.616], [-7.035, 7.378, 20.246], [-3.634, 6.769, 20.319]]}, "structure_relaxed_in_r2scan": {"lattice_angstrom": [[3.079, 4.354, 0.0], [-9.236, 4.354, 0.0], [1.315, -1.261, 33.367]], "species": ["Hf", "Ga", "Ga", "Ga", "Ga", "Hf", "Ga", "Ga", "Hf", "Hf", "Hf", "Si", "C", "Si", "C", "C", "Si", "Si", "Si", "C", "C", "C", "Si", "Si", "Si", "C", "Si", "C", "Si", "C", "Si", "C", "Si", "C", "Si", "C", "Si", "C", "Si", "C", "Si", "C", "Si", "C", "Si", "C", "Si", "C", "Si", "C", "Si", "C", "Si", "C", "Si", "C", "Si", "C", "Si", "C", "Si", "C", "Si", "C", "Si", "C", "Si", "C", "Si", "C", "Si", "C", "Si", "C", "Si", "C", "Si", "C", "Si", "C", "Si", "C", "Si", "C", "Si", "C", "Si", "C", "Si", "C", "Si", "C", "C", "Si", "Si", "C", "C", "Si", "C", "C", "Si", "C", "Si", "Si", "C", "Si", "Si", "C", "Hf", "Hf", "Hf", "Ga", "Ga", "Ga", "Ga", "Hf", "Ga", "Ga", "Hf", "Hf", "Hf", "Ga", "Ga", "Ga", "Ga", "Hf", "Ga", "Ga", "Hf", "Hf", "Hf", "Ga", "Ga", "Ga", "Ga", "Hf", "Ga", "Ga", "Hf", "Hf"], "cartesian_positions_angstrom": [[-4.472, 4.658, -13.043], [-6.99, 6.128, -12.351], [-3.161, 2.303, -12.114], [-1.799, 4.455, -11.902], [-2.669, 6.864, -11.807], [-0.259, 2.172, -10.764], [-4.894, 6.128, -10.843], [2.492, 3.807, -10.61], [-7.065, 4.36, -10.138], [-0.018, 5.059, -9.968], [-3.726, 3.851, -9.705], [-1.984, 6.064, -8.557], [-0.02, 3.286, -8.55], [1.543, 2.196, -8.508], [-6.115, 7.615, -8.514], [-6.045, 3.295, -8.46], [-4.56, 6.514, -8.459], [-1.681, 2.396, -8.376], [-0.009, 0.028, -6.997], [-7.687, 5.439, -6.949], [-1.573, 1.111, -6.951], [-4.605, 5.432, -6.9], [-0.011, 4.352, -6.942], [-6.131, 4.352, -6.919], [-3.044, 4.31, -6.917], [-1.541, 5.41, -6.85], [-4.618, 6.545, -5.378], [-6.155, 3.268, -5.383], [-1.543, 6.528, -5.375], [-3.084, 3.242, -5.371], [-7.69, 6.53, -5.4], [-6.163, 7.64, -5.421], [-1.543, 2.17, -5.38], [0.002, 3.255, -5.406], [-6.157, 4.354, -3.848], [-4.618, 5.442, -3.848], [-3.079, 4.354, -3.848], [-1.539, 5.442, -3.848], [-9.236, 4.354, -3.848], [-7.696, 5.442, -3.848], [0.0, 4.354, -3.848], [-1.539, 1.088, -3.848], [-4.618, 6.531, -2.309], [-6.157, 3.265, -2.309], [-4.618, 2.177, -2.309], [-3.079, 3.265, -2.309], [-7.696, 6.531, -2.309], [-6.157, 7.619, -2.309], [-1.539, 2.177, -2.309], [0.0, 3.265, -2.309], [-6.157, 4.354, -0.77], [-4.618, 5.442, -0.77], [-3.079, 4.354, -0.77], [-1.539, 5.442, -0.77], [-6.157, 8.708, -0.77], [-7.696, 5.442, -0.77], [0.0, 4.354, -0.77], [-1.539, 1.088, -0.77], [-4.618, 6.531, 0.77], [-6.157, 3.265, 0.77], [-4.618, 2.177, 0.77], [-3.079, 3.265, 0.77], [-7.696, 6.531, 0.77], [-6.157, 7.619, 0.77], [-1.539, 2.177, 0.77], [0.0, 3.265, 0.77], [-6.157, 4.354, 2.309], [-4.618, 5.442, 2.309], [-3.079, 4.354, 2.309], [-1.539, 5.442, 2.309], [-9.236, 4.354, 2.309], [-7.696, 5.442, 2.309], [0.0, 4.354, 2.309], [-1.539, 1.088, 2.309], [-4.618, 6.531, 3.848], [-6.157, 3.265, 3.848], [-4.618, 2.177, 3.848], [-3.079, 3.265, 3.848], [-7.696, 6.531, 3.848], [-6.157, 7.619, 3.848], [-1.539, 2.177, 3.848], [0.0, 3.265, 3.848], [-6.16, 4.358, 5.399], [-4.618, 5.445, 5.392], [-3.072, 4.368, 5.38], [-1.535, 5.463, 5.401], [-9.226, 4.335, 5.408], [-7.699, 5.442, 5.393], [-0.004, 4.359, 5.382], [-1.532, 1.066, 5.354], [-1.531, 2.157, 6.853], [-3.045, 3.276, 6.897], [-0.012, 3.272, 6.908], [-4.613, 6.511, 6.956], [1.52, 2.18, 6.944], [-6.156, 7.591, 6.975], [-6.163, 3.255, 6.966], [-4.594, 2.206, 6.969], [-1.549, 1.041, 8.38], [-4.585, 5.368, 8.455], [-6.208, 4.43, 8.446], [-7.748, 5.458, 8.466], [-2.964, 4.38, 8.444], [-0.06, 4.369, 8.487], [-1.51, 5.555, 8.552], [-6.157, 8.684, 8.541], [-1.567, 2.457, 9.576], [-6.135, 7.776, 10.226], [1.215, 2.261, 10.388], [-4.771, 6.004, 10.518], [-4.16, 2.448, 10.515], [-6.55, 3.929, 11.031], [0.204, 4.549, 11.576], [-2.384, 4.822, 11.887], [-1.426, 2.308, 11.898], [-6.189, 8.542, 12.324], [-6.706, 5.8, 12.776], [-4.631, 4.172, 12.889], [-3.656, 6.818, 13.579], [-3.376, 1.798, 13.84], [0.303, 2.935, 13.921], [-2.279, 4.24, 14.439], [-7.686, 4.756, 14.877], [-6.218, 7.04, 15.004], [-1.042, 0.771, 15.044], [-4.913, 4.598, 15.722], [-2.295, 6.243, 15.938], [-0.19, 4.472, 16.234], [-2.298, 2.705, 16.832], [1.104, 2.047, 17.073], [-4.543, 7.548, 17.234], [2.184, 4.488, 17.725], [-3.244, 5.069, 18.068], [-4.88, 2.967, 18.189], [-5.872, 5.376, 18.398], [-0.453, 4.882, 18.97], [-0.864, 2.198, 19.135], [-8.118, 4.787, 19.645], [-7.043, 7.297, 20.257], [-3.662, 6.727, 20.308]]}}], "notes_on_the_results": {"notes": ["the search could add or remove atoms at the chemical potentials given, as if from a reservoir, and the interface energy includes what that gained; had the two crystals been their only source, with pure elements left over, the same cells would give 2.43 J/m², or less if those elements reacted in turn"]}, "run_times": ["structure search with the learned potential PET-MAD, 2 runs (137 to 140 atoms): 749 to 871 s each on 16 vCPUs (AMD EPYC).", "r²SCAN relaxation in our DFT code, 2 runs (137 to 140 atoms): 224 to 402 s each on 16 vCPUs (Intel Xeon).", "r²SCAN single point in our DFT code (137 atoms): 1,339 s on 16 vCPUs (Intel Xeon).", "r²SCAN single point in our DFT code (140 atoms): 340 s on 16 vCPUs (Intel Xeon)."]}